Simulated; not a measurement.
{"formula": "BaNb7O9", "space_group": "P4/mmm", "property": "lattice thermal conductivity", "of": {"temperature_K": 600}, "method": {"name": "the phonons' Boltzmann equation with three-phonon, four-phonon and isotope scattering but none by electrons, and wave-like tunnelling between branches, on forces from r²SCAN", "program": "The DFT code, phono3py 4.13 and FourPhonon 1.3, with our own scripts for the force constants", "known_error": "In our test on six metals, against the lattice's part in published calculations that have the electrons' scattering, three came within 15% and three were about 2 to 4 times too high, and four carbides and nitrides that we checked for their high values were 4 to 9 times too high."}, "notes": ["The conductivity is a mean over directions, for the perfect lattice as it is at 0 K, whether or not that survives to this temperature.", "The force constants were fitted to the forces in 68 randomly displaced supercells, without the long-range forces of Born charges, which need a gap.", "In r²SCAN the crystal has no gap, or one of under 0.1 eV. Heat that electrons carry, which is most of a good metal's, is left out, and so is their scattering of phonons. In our test, InAs, InSb and black phosphorus, whose calculated gaps are under 0.1 eV, came within 13% of their measured conductivities. Cu, TiC and θ-TaN came within 15% of the lattice's part in published calculations that have that scattering, but W was 4 times as high. Al was about 2 to 3.5 times as high as published even without it.", "The strongest bonds set the cubic forces' share, which says little of a loosely held atom.", "The carriers' medians are weighted by the heat that each mode carries, and that of the free path needn't be the product of the other two. These medians follow whichever modes still carry the heat, so more scattering can raise them.", "The carriers' speed along a direction is only its part that way, and the figures that name no direction are of the mean.", "Branches are counted from the lowest at each wavevector.", "The phonons' mesh has 363 wavevectors, and a listed mode's share of the heat is that of all its equivalent wavevectors together. The modes nearest Γ also stand for the longer waves that the mesh misses, so their shares, and those of the lowest frequencies, depend on the mesh. The four-phonon rates are sampled at random, so the lifetime and share of a mode that is scattered mostly that way can be far off.", "Tunnelling between branches is in the conductivity, and is left out of the shares of the heat and of the medians. Tunnelling isn't calculated again for any figure in grains, with one isotope or without four-phonon scattering.", "The grains' walls are taken to scatter every phonon.", "The heat capacity and the diffusivity too are the vibrations' alone.", "The supercells' electrons are smeared by 0.2 eV, which weakens any anomaly that comes from the Fermi surface.", "Wavevectors q are in the reciprocal axes of the conventional cell."], "values": {"conductivity_W_per_m_K": 6.1, "conductivity_by_axis_W_per_m_K": {"a": 7.8, "b": 7.8, "c": 2.9}, "isotopically_pure_conductivity_W_per_m_K": 6.2, "conductivity_in_100_nm_grains_W_per_m_K": 5.1, "lattice_thermal_diffusivity_mm2_per_s": 2.0, "isochoric_heat_capacity_MJ_per_m3_K": 3.02, "heat_carriers": {"median_free_path_nm": 9.4, "median_speed_km_per_s": 2.6, "median_lifetime_ps": 4.2, "percent_of_heat_capacity_that_carries_half_the_heat": 4.3}, "heat_carriers_along_the_best_direction": {"median_speed_km_per_s": 2.1, "median_lifetime_ps": 3.9, "percent_of_heat_capacity_that_carries_half_the_heat": 3.3}, "heat_carriers_along_the_worst_direction": {"median_speed_km_per_s": 2.6, "median_lifetime_ps": 8.1, "percent_of_heat_capacity_that_carries_half_the_heat": 0.19}, "frequency_below_which_heat_is_carried_cm-1": {"50%": 143, "90%": 499}, "percent_of_heat_by_frequency_cm-1": {"0 to 100": 34, "100 to 200": 33, "200 to 300": 19, "300 to 400": 3, "400 to 500": 1, "500 to 600": 9}, "percent_of_heat_by_branch": {"1": 13, "2": 10, "3": 6, "4": 6, "5": 6, "6": 4, "7 to 51": 55}, "modes_that_carry_the_most_heat": [{"branch": 2, "at": "q = (1/11, 0, 0)", "equivalent_wavevectors": 4, "frequency_cm-1": 29, "speed_km_per_s": 3.9, "lifetime_ps": 36, "percent_of_heat": 3.3}, {"branch": 1, "at": "q = (1/11, 0, 0)", "equivalent_wavevectors": 4, "frequency_cm-1": 28, "speed_km_per_s": 3.8, "lifetime_ps": 36, "percent_of_heat": 3.1}, {"branch": 1, "at": "q = (1/11, 0, 1/3)", "equivalent_wavevectors": 8, "frequency_cm-1": 44, "speed_km_per_s": 3.7, "lifetime_ps": 16, "percent_of_heat": 2.7}, {"branch": 3, "at": "q = (1/11, 0, 0)", "equivalent_wavevectors": 4, "frequency_cm-1": 56, "speed_km_per_s": 6.6, "lifetime_ps": 9.1, "percent_of_heat": 2.4}, {"branch": 3, "at": "q = (0, 0, 1/3)", "equivalent_wavevectors": 2, "frequency_cm-1": 60, "speed_km_per_s": 6.0, "lifetime_ps": 12, "percent_of_heat": 1.7}, {"branch": 1, "at": "q = (0, 0, 1/3)", "equivalent_wavevectors": 2, "frequency_cm-1": 34, "speed_km_per_s": 3.6, "lifetime_ps": 25, "percent_of_heat": 1.4}, {"branch": 2, "at": "q = (0, 0, 1/3)", "equivalent_wavevectors": 2, "frequency_cm-1": 34, "speed_km_per_s": 3.6, "lifetime_ps": 25, "percent_of_heat": 1.4}, {"branch": 1, "at": "q = (1/11, 1/11, 0)", "equivalent_wavevectors": 4, "frequency_cm-1": 39, "speed_km_per_s": 3.8, "lifetime_ps": 18, "percent_of_heat": 1.4}], "heat_capacity_weighted_anharmonic_linewidth_percent_of_frequency": 1.5, "cubic_forces_at_classical_thermal_displacements_percent_of_harmonic": 20, "four_phonon_percent_of_heat_carrying_phonons_scattering": 16, "tunnelling_percent_of_conductivity": 6}, "structure": {"cell": {"a": 4.2, "c": 12.451}, "sites": [["Ba", "1a", 0, 0, 0], ["Nb", "1d", 0.5, 0.5, 0.5], ["Nb", "2h", 0.5, 0.5, 0.1684], ["Nb", "4i", 0, 0.5, 0.3284], ["O", "1c", 0.5, 0.5, 0], ["O", "2e", 0, 0.5, 0.5], ["O", "2g", 0, 0, 0.3344], ["O", "4i", 0, 0.5, 0.1609]], "relaxed_in": "r²SCAN", "starting_structure": "a measured one from the Crystallography Open Database"}, "ground_state": {"method": "r²SCAN", "program": "dft", "energy_above_hull_meV_per_atom": 0, "magnetic_order": "none"}, "notes_on_the_results": {"notes": ["The conductivity would be 26% higher without four-phonon scattering, and 2% lower in the relaxation-time approximation.", "Our own correction for the longest sound waves, which phono3py's mesh samples poorly, gives 8% of the conductivity.", "A separate calculation of its harmonic spectrum, by frozen waves, found no imaginary mode at its own wavevectors."]}, "run_times": {"this_property": ["Drawing of randomly displaced supercells: 2 s on 4 vCPUs (AMD EPYC).", "r²SCAN single point, 72 runs: from 24 s (68 atoms, 18 k-points) to 3.1 min (85 atoms, 48 k-points) on 16 vCPUs, summing to 86 min.", "phono3py and FourPhonon, phonon Boltzmann transport with three-phonon scattering and randomly sampled four-phonon processes, after a fit of force constants to given forces (17 atoms, 363 three-phonon q-points): 2.8 min on 16 vCPUs (AMD EPYC).", "Together these used 24 vCPU-hours."]}}